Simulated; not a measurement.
{"formula": "La9Sn3C2", "space_group": "P-3m1", "property": "magnetic moments under pressure", "method": {"name": "r²SCAN, from cells of slightly less and more volume with the shape and atoms relaxed, at 0 K", "program": "dft", "known_error": "In our tests of r²SCAN on three strongly magnetic metals, the net moment's fall with pressure was within 12% of the measured one in two of them, but three times too small in YFe₂, and in 29 crystals whose d ln m/d ln V was 1 or more, another meta-GGA found no magnetic order in half, and typically differed by a factor of two in the rest."}, "notes": ["The values leave out spin–orbit coupling.", "The remaining notes are on the crystal's structure and ground state.", "r²SCAN can give a metal moments that are too large, or that the real one lacks, and can choose the wrong order."], "caution": "The crystal's structure or ground state is in some doubt; see the notes after the results.", "values": {"log_moment_slope_with_log_volume": 4.85, "hydrostatic_bulk_modulus_GPa": 48.2}, "structure": {"cell": {"a": 7.296, "c": 8.92}, "sites": [["La", "3e", 0.5, 0, 0], ["La", "6i", 0.1696, 0.8304, 0.3316], ["Sn", "1a", 0, 0, 0], ["Sn", "2d", "1/3", "2/3", 0.6663], ["C", "2d", "1/3", "2/3", 0.1803]], "relaxed_in": "r²SCAN", "starting_structure": "a calculated one from the Alexandria database"}, "ground_state": {"method": "r²SCAN", "program": "dft", "energy_above_hull_meV_per_atom": 0, "magnetic_order": "ferromagnetic", "kind_of_order_is_decided_in_this_method": false}, "notes_on_the_results": {"notes": ["With 2% less and more volume (steps of 0.02 in ln V), and the shape and atoms relaxed, in the same magnetic order, the pressure changes by +1.01 and −0.92 GPa, which is a bulk modulus of 48.2 GPa. Each 1% of volume changes a by 0.34% and c by 0.32%.", "The integral of the spin density's size, which is 0.13 μB per atom, changes by −8.32% when squeezed and by +11.08% when stretched, so d ln m/d ln V is 4.85. The net moment changes by −0.136 and +0.176 μB per formula unit.", "The remaining notes are on the crystal's structure and ground state.", "The magnetic order is undecided, since a rougher run with opposed spins, which are slight within the atomic spheres, ended near or below parallel spins and wasn't followed up."]}, "run_times": {"this_property": ["r²SCAN relaxation in a fixed cell, 5 runs (14 atoms, 288 k-points, spin-polarised): from 46 s (1 step) to 1.9 min (5 steps) on 16 vCPUs (AMD EPYC), summing to 6.6 min."]}}